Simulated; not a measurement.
{"material": "amorphous Ge₈₄Al₁₆ oxide", "nominal_atomic_percent": {"Al": 5.48, "Ge": 28.77, "O": 65.75}, "how_its_cells_were_made": "The learned potential PET-MAD-S 1.6 cooled 6 melts of about 101 atoms (starting temperature 3300 to 3700 K) at 72 to 82 K/ps, with its pressure corrected to DFT's, to 45% of their starting temperature, and then to 300 K in a few ps. VASP, in r²SCAN+rVV10 without spin, then relaxed each glass's atoms and volume at 0 K. Springs kept the hot anions from pairing. So fast a quench leaves more disorder than a real glass has, and the composition may really crystallise or unmix.", "cells": 6, "density": {"method": "The volume that VASP's r²SCAN+rVV10 gave after the learned potential's quench.", "known_error": "It was 4% from the measured density (root mean square) in 45 oxide glasses and dense films.", "g_per_cm3": 3.64}, "thermal_conductivity": {"method": "Calculated by the harmonic theory of Allen and Feldman, in r²SCAN+rVV10 without spin, by our plane-wave PAW DFT code. That relaxed each cell's atoms again at its volume, to 0.003 eV/Å, and found its force constants by perturbation theory, at 500 eV and Γ. They were interpolated to 4×4×4 wavevectors, with the long-ranged forces of the Born charges. A mode's diffusivity sums its couplings to the others by the heat flux, and we gave that sum's delta function a Gaussian's standard deviation of 1.1 to 1.2 meV, which is four spacings of the lower half of the modes. The modes have Bose–Einstein statistics, and the structure is frozen at every temperature. Anharmonicity, the long free paths of sound waves, any electrons' heat and a film's interfaces are left out.", "known_error": "It usually reads low, and it failed its check on films. For about 55 bulk oxide glasses at room temperature, it gave a median 0.8 of the measured value, and 0.65 to 1.1 for eight in ten. About a quarter of those were measured as diffusivities, which we multiplied by our own heat capacities. For 19 oxide and nitride films the median was 0.8 too, but that range was 0.5 to 1.6, and it predicted the changes between one laboratory's films no better than assuming none. In–Zn and In–Ga–Zn oxides read 0.45 to 0.75, and no oxide of Hf or Zr could be checked. Other temperatures are nearly unchecked, and the cold values can be much lower still, as Si₃N₄'s was at 100 K.", "numerical_tests": "In tests on three to fourteen oxide cells each, other k-points, a higher cutoff or HSE06 moved the value at 300 K by under 2%. Twice the atoms moved Al₂O₃'s by 2%, and SiO₂'s by −1 ± 8%. VASP's force constants, with our own sum, agreed within 3% in two cells.", "at_300_k_w_per_m_k": 0.623, "its_standard_error_over_the_cells": 0.02, "by_cell_at_300_k_w_per_m_k": {"1": 0.621, "2": 0.609, "3": 0.581, "4": 0.607, "5": 0.625, "6": 0.695}, "thermal_diffusivity_at_300_k_mm2_per_s": 0.324, "by_temperature_w_per_m_k": {"100 K": 0.38, "150 K": 0.485, "200 K": 0.549, "250 K": 0.592, "300 K": 0.623, "400 K": 0.664, "500 K": 0.689, "600 K": 0.704}}, "minimum_thermal_conductivity": {"method": "Cahill and Pohl's formula, for comparison, with the speeds of sound from Voigt's averages of VASP's r²SCAN+rVV10 elastic constants. For those a learned potential proposed how the ions follow a strain.", "known_error": "For about 75 oxides and nitrides, the value at 300 K was a median 1.0 times the measured one, and 0.7 to 1.6 for eight in ten. Such cells' Young's moduli average about a fifth under the measured ones, so the speeds are probably a tenth low.", "longitudinal_and_transverse_speeds_km_per_s": [4.15, 2.41], "at_300_k_w_per_m_k": 0.76, "at_high_temperature_w_per_m_k": 0.82}, "thermodynamics": {"method": "Our harmonic sums over the same r²SCAN+rVV10 modes of our DFT code, at constant volume.", "known_error": "They weren't checked against measurements. They leave out anharmonicity, expansion, the glass transition and the configurational entropy.", "heat_capacity_j_per_g_k": {"100 K": 0.227, "150 K": 0.33, "200 K": 0.411, "250 K": 0.476, "300 K": 0.528, "400 K": 0.601, "500 K": 0.646, "600 K": 0.676}, "vibrational_entropy_at_300_k_j_per_k_and_mole_of_atoms": 18.8, "zero_point_energy_mev_per_atom": 80.4}, "vibrations": {"method": "Our sums over the same harmonic r²SCAN+rVV10 modes and Allen–Feldman diffusivities of our DFT code, with the cells pooled. A participation ratio is 1 where all atoms share a mode's energy equally.", "known_error": "They weren't checked against measurements. In four cells of various glasses, VASP's wavenumbers agreed within about 5 cm⁻¹ (root mean square). So small a cell describes the lowest band poorly, and overstates a localised mode's participation ratio.", "columns": ["per cent of the modes", "their mean diffusivity in mm²/s", "per cent of the conductivity at 300 K", "their mean participation ratio at Γ", "per cent of the infrared intensity at Γ, by the Born charges of every cell"], "by_wavenumber_per_cm": {"0 to 100": [9.6, 0.638, 26.9, 0.41, 0.4], "100 to 200": [16.9, 0.447, 32.2, 0.45, 2.2], "200 to 300": [17.8, 0.339, 23.8, 0.45, 9.8], "300 to 400": [10.5, 0.199, 7.6, 0.35, 5.5], "400 to 500": [6.6, 0.089, 1.8, 0.19, 5.0], "500 to 600": [10.4, 0.122, 3.2, 0.21, 10.7], "600 to 700": [6.5, 0.087, 1.2, 0.13, 9.9], "700 to 800": [3.7, 0.065, 0.4, 0.07, 11.1], "800 to 900": [8.4, 0.144, 1.5, 0.14, 29.3], "900 to 1000": [7.6, 0.153, 1.2, 0.13, 12.7], "1000 to 1100": [2.0, 0.078, 0.1, 0.04, 3.4]}}, "dielectric_response": {"method": "Perturbation theory in r²SCAN+rVV10 by our DFT code, on a shifted 2×2×2 mesh, with the ions' part from the harmonic modes at Γ. One soft mode can dominate that part in a cell, so these are medians over every cell.", "known_error": "These weren't themselves checked against measurements. In 356 oxide cells both constants were a median 2% above those of a method in VASP, whose static constant erred by about 25% against measured oxides. That one was 1.6 to 1.8 times too high for five of nine films with much La or Zr, and only 0.4 to 0.6 of the four highest measured constants, those of Nb₂O₅, SrTa₂O₆, LaLuO₃ and a bismuth borate.", "electronic_dielectric_constant": 2.66, "static_dielectric_constant": 6.57, "mean_born_charges_e": {"Al": 2.74, "Ge": 3.3, "O": -1.67}}, "run_times": ["r²SCAN+rVV10 relaxation, perturbation theory with a field and Allen–Feldman sums in our DFT code, 6 runs (97 to 102 atoms): 546 to 780 s each on 16 vCPUs (AMD EPYC)."]}